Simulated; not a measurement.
{"material": "ZrO2 with La on 6.25% of the cation sites and compensating vacancies on 1.56% of the O sites, as a (111) film at +3% biaxial strain", "series": ["Fluorite oxides with 2 La on cation sites and 1 anion vacancy, in a cell of 32 formula units, as a (111) film at +3% strain: the host changes", "ZrO2 with 2 X on cation sites and 1 anion vacancy, in a cell of 32 formula units, as a (111) film at +3% strain: the element X changes", "ZrO2 with 2 La on cation sites and 1 anion vacancy, in a cell of 32 formula units, as a (111) film: the strain changes"], "method": "Plane-wave PAW DFT in our DFT code, with static nuclei, in a neutral periodic cell of 32 formula units, Zr30La2O63. Structures were searched with the learned potential PET-MAD, which also proposed the steps, and relaxed on r²SCAN+rVV10's forces at the k-point (¼, ¼, ¼). Values in r²SCAN, PBEsol and LDA are each relaxed again in that functional, on its own lattice, and HSE06's are single points on the r²SCAN+rVV10 structures. Energies, gaps and charges are taken on four k-points that include Γ, after a search for lower electronic states, which also tries spin in the main method, and in the others if the gap is narrow. A gap is between the last filled and the first empty level there, a defect's included. The smooth cutoff is centred at 570 eV, or 510 eV in HSE06. The film is a bulk cell with no surfaces, whose plane is held at this strain from the same composition's stress-free polar phase (positive is tensile). It can stretch and shear out of that plane. The polar phase's long axis is a, its polar and spacer layers alternate along b, and its polar axis is c. Space groups are those of the pure oxides. Each phase was tested for a plateau by relaxing its atoms further, towards 0.001 eV/Å, and then its cell if they moved, and any fall of over 0.5 meV per formula unit was kept. The cations are in one fixed quasi-random arrangement. Coordinations are Hoppe's effective ones, with their weighted bond lengths. PET-MAD tried each compensating vacancy or guest anion on each site in turn, separately in each stress-free phase. The search for the tetragonal phase leans against forms in which Hf and Zr lose their eighth bond, and of two searches for a sevenfold phase, one that keeps it whole is preferred to one that half collapses. Each rival phase is clamped to the same plane, in the lowest of the orientations that fit it best. The polar phase has the film's named orientation, and is listed again in its own lowest one, which is the fair match for its rivals. Lattices are in the first one's axes. The orientations that are tried follow the pure phase's shape and symmetry, so with dopants or vacancies an untried one can lie lower. The other methods keep the main one's orientations, which needn't be their lowest, as the functionals differ in how far they favour a denser one. A phase that wasn't found may last in an orientation that fits less well. Two cells' levels are lined up by the mean electrostatic potential at their O atoms. There is no vibrational, surface or interface energy.", "known_errors": ["The checks against measurements give mean differences, for r²SCAN+rVV10 unless another method is named. Our marks were set beforehand. A value's is in brackets, and changes between compositions or stresses have to be within 50% of their size, with 80% going the right way.", "The polar phase's lattice constants, against measured ones of HfO2 with Ce, Y or Zr and of ZrO2: 0.6% off on 16 values (mark 1%). This met our marks.", "The HSE06 gap, against a film of Hf0.5Zr0.5O2: 6% too high on 1 value (mark 10%). This met our marks.", "The tetragonal phase's energy over the monoclinic's at 0 K, against the heats of that change in hot HfO2 and ZrO2: 28% too high on 2 values (mark 30%); the change is 98% off. This missed our marks.", "Whether the dopants with which one lab found a high remanent polarisation (Y, La, Sr, Ba, Nd, Sm and Er) favour polar over monoclinic HfO2, at 6.25%, more than those with a low one (Al, Ga, In, Mg, Co and Ni): 42 of 42 pairs go the right way. This met our marks. The order within either group wasn't tested.", "Which way HfO2's phases move with more Y, Sr, Ba, Mg or Ce, against experiment: 5 of 6 go the right way. This met our marks. The wrong one is Mg's.", "Other dopants weren't checked, nor the effects of vacancies or strain.", "VASP's r²SCAN+rVV10 differs by 6% on 23 energies (of 36 meV per formula unit on average).", "In undoped crystals, on 33 energies (of 47 meV per formula unit on average), the differences from the RPA are 6% for r²SCAN+rVV10, 33% for r²SCAN, 13% for PBEsol, 35% for LDA and 50% for HSE06.", "A doped cell's stress-free phases are searched twice, the second time harder. So a lower form may remain.", "Another quasi-random arrangement of the dopants changed 84 energies between phases by 24% on average, and 28 meV per formula unit at most."], "doubts": ["Some of these results are doubtful; see the notes after them."], "energy_over_the_monoclinic_phase_meV_per_formula_unit": {"antipolar orthorhombic (Pbca)": {"r²SCAN+rVV10": 25.0, "r²SCAN": 31.7, "PBEsol": 31.9, "LDA": 25.4, "HSE06": 33.9, "methods_agree_on_the_sign": "yes"}, "tetragonal (P4₂/nmc)": {"r²SCAN+rVV10": 14.1, "r²SCAN": 14.7, "PBEsol": 17.5, "LDA": 10.6, "HSE06": 13.5, "methods_agree_on_the_sign": "yes"}, "best-oriented polar": {"r²SCAN+rVV10": 42.2, "r²SCAN": 45.9, "PBEsol": 47.1, "LDA": 41.5, "HSE06": 48.0, "methods_agree_on_the_sign": "yes"}}, "lowest_of_these": {"r²SCAN+rVV10": "monoclinic", "r²SCAN": "monoclinic", "PBEsol": "monoclinic", "LDA": "monoclinic", "HSE06": "monoclinic"}, "phases": {"polar orthorhombic (Pca2₁)": {"search": "PET-MAD relaxed 17 starts, of which 17 kept this phase, and r²SCAN+rVV10 refined 1.", "not_found": "In r²SCAN+rVV10 it distorted past our own limits for counting it as that phase, or changed its variant. It ended 0.34 Å rms from the pure polar phase, with 4 atoms over 0.7 Å from its sites, and 46% of the way to the tetragonal phase. That end lies at +19.2 meV per formula unit from the monoclinic phase."}, "monoclinic (P2₁/c)": {"search": "PET-MAD relaxed 19 starts, of which 19 kept this phase, and r²SCAN+rVV10 refined 3.", "r²SCAN+rVV10": {"a_b_c_A": [5.197, 5.383, 5.04], "angles_deg": [91.0, 95.8, 91.3], "volume_per_cation_site_A3": 35.05, "by_element": {"La": {"coordination": 6.1, "bond_A": 2.379, "bader_charge_e": 2.14}, "Zr": {"coordination": 6.6, "bond_A": 2.145, "bader_charge_e": 2.67}, "O": {"coordination": 3.3, "bond_A": 2.148, "bader_charge_e": -1.34}}, "mean_stress_in_the_plane_GPa": 1.1}, "r²SCAN": {"a_b_c_A": [5.219, 5.392, 5.054], "angles_deg": [91.1, 95.7, 91.3]}, "PBEsol": {"a_b_c_A": [5.184, 5.374, 5.024], "angles_deg": [91.0, 95.8, 91.2]}, "LDA": {"a_b_c_A": [5.134, 5.34, 4.986], "angles_deg": [91.0, 95.9, 91.3]}, "gap_eV": {"r²SCAN+rVV10": 3.99, "r²SCAN": 4.04, "PBEsol": 3.53, "LDA": 3.48, "HSE06": 5.05}, "lowest_sites_found": [{"what": "anion vacancy", "bonded_sites": ["La", "Zr", "Zr"], "nearest_dopant_A": 2.1}]}, "antipolar orthorhombic (Pbca)": {"search": "PET-MAD relaxed 22 starts, of which 22 kept this phase, and r²SCAN+rVV10 refined 3.", "r²SCAN+rVV10": {"a_b_c_A": [5.342, 5.156, 5.167], "angles_deg": [92.2, 92.6, 92.2], "volume_per_cation_site_A3": 35.49, "by_element": {"La": {"coordination": 7.3, "bond_A": 2.452, "bader_charge_e": 2.17}, "Zr": {"coordination": 6.5, "bond_A": 2.158, "bader_charge_e": 2.68}, "O": {"coordination": 3.3, "bond_A": 2.165, "bader_charge_e": -1.35}}, "mean_stress_in_the_plane_GPa": 8.0}, "r²SCAN": {"a_b_c_A": [5.354, 5.171, 5.181], "angles_deg": [92.2, 92.6, 92.2]}, "PBEsol": {"a_b_c_A": [5.325, 5.147, 5.152], "angles_deg": [92.2, 92.6, 92.2]}, "LDA": {"a_b_c_A": [5.281, 5.111, 5.112], "angles_deg": [92.2, 92.6, 92.2]}, "gap_eV": {"r²SCAN+rVV10": 4.1, "r²SCAN": 4.11, "PBEsol": 3.6, "LDA": 3.6, "HSE06": 5.22}, "lowest_sites_found": [{"what": "anion vacancy", "bonded_sites": ["Zr", "Zr", "Zr", "Zr"], "nearest_dopant_A": 4.1}]}, "tetragonal (P4₂/nmc)": {"search": "PET-MAD relaxed 27 starts, of which 27 kept this phase, and r²SCAN+rVV10 refined 4.", "r²SCAN+rVV10": {"a_b_c_A": [5.298, 5.17, 5.183], "angles_deg": [91.9, 92.9, 92.6], "volume_per_cation_site_A3": 35.39, "by_element": {"La": {"coordination": 7.5, "bond_A": 2.447, "bader_charge_e": 2.16}, "Zr": {"coordination": 6.2, "bond_A": 2.141, "bader_charge_e": 2.68}, "O": {"coordination": 3.2, "bond_A": 2.152, "bader_charge_e": -1.35}}, "mean_stress_in_the_plane_GPa": 4.5, "rms_shift_from_the_pure_phase_A": 0.3, "share_of_Hf_and_Zr_with_eight_bonds_of_those_that_vacancies_allow": 0.27}, "r²SCAN": {"a_b_c_A": [5.319, 5.185, 5.197], "angles_deg": [91.9, 92.9, 92.5]}, "PBEsol": {"a_b_c_A": [5.274, 5.158, 5.175], "angles_deg": [91.9, 92.9, 92.7]}, "LDA": {"a_b_c_A": [5.222, 5.123, 5.134], "angles_deg": [91.9, 93.0, 92.8]}, "gap_eV": {"r²SCAN+rVV10": 4.26, "r²SCAN": 4.3, "PBEsol": 3.78, "LDA": 3.78, "HSE06": 5.38}, "lowest_sites_found": [{"what": "anion vacancy", "bonded_sites": ["La", "Zr", "Zr", "Zr"], "nearest_dopant_A": 2.1}]}, "best-oriented polar": {"search": "PET-MAD relaxed 20 starts, of which 18 kept this phase, and r²SCAN+rVV10 refined 2.", "r²SCAN+rVV10": {"a_b_c_A": [5.217, 5.151, 5.303], "angles_deg": [90.7, 92.5, 93.7], "volume_per_cation_site_A3": 35.51, "by_element": {"La": {"coordination": 7.0, "bond_A": 2.441, "bader_charge_e": 2.15}, "Zr": {"coordination": 6.3, "bond_A": 2.149, "bader_charge_e": 2.68}, "O": {"coordination": 3.2, "bond_A": 2.156, "bader_charge_e": -1.35}}, "mean_stress_in_the_plane_GPa": 6.7}, "r²SCAN": {"a_b_c_A": [5.225, 5.167, 5.317], "angles_deg": [90.7, 92.6, 93.8]}, "PBEsol": {"a_b_c_A": [5.199, 5.14, 5.282], "angles_deg": [90.8, 92.6, 93.8]}, "LDA": {"a_b_c_A": [5.162, 5.103, 5.23], "angles_deg": [91.0, 92.6, 93.7]}, "gap_eV": {"r²SCAN+rVV10": 4.09, "r²SCAN": 4.12, "PBEsol": 3.63, "LDA": 3.6, "HSE06": 5.18}}, "non-polar orthorhombic (Pbcn)": {"not_found": "It wasn't found without stress, so it wasn't tried as a film."}}, "r²SCAN+rVV10_structure_of_the_polar_start's_end": {"cell_A": [[10.616, -0.183, -0.176], [-0.302, 10.295, -0.176], [-0.302, -0.183, 10.389]], "fractional_positions": {"La": "0.0044 0.9969 0.0110; 0.2504 0.5086 0.2621", "Zr": "0.0154 0.0126 0.4955; 0.9796 0.2504 0.2570; 0.9817 0.2468 0.7578; 0.0096 0.5095 0.0061; 0.0155 0.5100 0.5080; 0.9922 0.7426 0.2560; 0.0062 0.7520 0.7494; 0.2390 0.0259 0.2645; 0.2370 0.0116 0.7457; 0.2498 0.2413 0.9949; 0.2620 0.2548 0.5183; 0.2367 0.5144 0.7595; 0.2623 0.7541 0.9995; 0.2630 0.7614 0.5073; 0.4806 0.0232 0.0315; 0.4965 0.0170 0.5237; 0.5138 0.2521 0.2889; 0.4958 0.2579 0.7855; 0.5024 0.5264 0.0150; 0.5051 0.5206 0.5205; 0.5166 0.7556 0.2813; 0.5051 0.7601 0.7718; 0.7356 0.9978 0.2419; 0.7372 0.9905 0.7432; 0.7541 0.2317 0.9984; 0.7655 0.2278 0.5032; 0.7322 0.5004 0.2520; 0.7331 0.4926 0.7501; 0.7659 0.7276 0.9917; 0.7730 0.7347 0.5010", "O": "0.1429 0.1625 0.1402; 0.1102 0.1521 0.3807; 0.1427 0.1423 0.6272; 0.1156 0.1472 0.8701; 0.0582 0.4088 0.1804; 0.1730 0.4104 0.4536; 0.0687 0.4075 0.6874; 0.1821 0.4143 0.9511; 0.1374 0.6631 0.1241; 0.1135 0.6489 0.3857; 0.1536 0.6454 0.6324; 0.1070 0.6297 0.8753; 0.0799 0.9104 0.2058; 0.1877 0.9234 0.4331; 0.0823 0.9014 0.6517; 0.1690 0.8793 0.8817; 0.3854 0.1689 0.1436; 0.3670 0.1351 0.3958; 0.3934 0.1259 0.6449; 0.3525 0.1128 0.8902; 0.4090 0.3761 0.4050; 0.3223 0.3548 0.6898; 0.4175 0.3552 0.9382; 0.4001 0.6477 0.1362; 0.3783 0.6436 0.4032; 0.3986 0.6172 0.6490; 0.3599 0.6183 0.8922; 0.3157 0.9187 0.1205; 0.4183 0.8820 0.3891; 0.3441 0.8721 0.6581; 0.4263 0.8605 0.9129; 0.6316 0.1406 0.1400; 0.6124 0.1115 0.3893; 0.6454 0.1303 0.6349; 0.5965 0.1172 0.8916; 0.5441 0.4117 0.1746; 0.6663 0.3638 0.3966; 0.5665 0.3912 0.6583; 0.6589 0.3684 0.8943; 0.6489 0.6350 0.1308; 0.6150 0.6166 0.3846; 0.6546 0.6290 0.6300; 0.6070 0.6186 0.8789; 0.5712 0.8976 0.1540; 0.6792 0.8581 0.3779; 0.5826 0.8830 0.6376; 0.6722 0.8590 0.8746; 0.8734 0.1218 0.1351; 0.8598 0.1008 0.3793; 0.8955 0.1109 0.6247; 0.8466 0.1084 0.8711; 0.8073 0.3521 0.1626; 0.9219 0.3451 0.4252; 0.8215 0.3444 0.6672; 0.9253 0.3367 0.9285; 0.8907 0.6120 0.1312; 0.8638 0.6001 0.3812; 0.9017 0.6130 0.6318; 0.8522 0.5789 0.8896; 0.8314 0.8579 0.1454; 0.9295 0.8434 0.4172; 0.8363 0.8532 0.6550; 0.9162 0.8188 0.9018"}}, "notes_on_the_results": {"doubts": ["The cell that is listed as tetragonal is so only on average. It has distorted with the cell's own period, and only 27% of the Hf and Zr that could have eight bonds keep them. An undistorted tetragonal phase would lie higher."]}, "run_times": ["one phase's search with PET-MAD, and its r²SCAN+rVV10 relaxations in our DFT code, 10 runs (95 atoms): 494 to 3,604 s each on 4 vCPUs (AMD EPYC).", "tighter r²SCAN+rVV10 relaxations of the phases in our DFT code, 5 runs (95 atoms): 53 to 87 s each on 8 vCPUs (AMD EPYC, AMD EPYC 9755).", "one phase's r²SCAN+rVV10 relaxations in our DFT code as a clamped film, with starts and steps from PET-MAD, 5 runs (95 atoms): 147 to 415 s each on 8 vCPUs (AMD EPYC, AMD EPYC 9755).", "r²SCAN+rVV10 single points in our DFT code, with a search for lower electronic states and Bader charges (95 atoms): 880 s on 8 vCPUs (AMD EPYC 9755).", "the phases, bands and saddle relaxed again in r²SCAN, in our DFT code, with steps from PET-MAD (95 atoms): 332 s on 8 vCPUs (AMD EPYC 9755).", "tighter r²SCAN relaxations of the phases in our DFT code (95 atoms): 567 s on 8 vCPUs (Intel Xeon Platinum 8488C).", "r²SCAN single points in our DFT code, with a search for lower electronic states (95 atoms): 373 s on 8 vCPUs (AMD EPYC 9755).", "the phases, bands and saddle relaxed again in PBEsol, in our DFT code, with steps from PET-MAD (95 atoms): 248 s on 8 vCPUs (AMD EPYC 9755).", "tighter PBEsol relaxations of the phases in our DFT code (95 atoms): 162 s on 8 vCPUs (AMD EPYC 9755).", "PBEsol single points in our DFT code, with a search for lower electronic states (95 atoms): 75 s on 8 vCPUs (AMD EPYC 9755).", "the phases, bands and saddle relaxed again in LDA, in our DFT code, with steps from PET-MAD (95 atoms): 293 s on 8 vCPUs (AMD EPYC 9755).", "tighter LDA relaxations of the phases in our DFT code (95 atoms): 131 s on 8 vCPUs (AMD EPYC 9755).", "LDA single points in our DFT code, with a search for lower electronic states (95 atoms): 90 s on 8 vCPUs (AMD EPYC 9755).", "HSE06 single points in our DFT code, with a search for lower electronic states (95 atoms): 32 s on one H100."]}